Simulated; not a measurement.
{"property": "formation energy and charge levels of a defect in a 2D semiconductor or insulator", "host": "monolayer WS₂ (2H) under 2% biaxial tension", "formula": "WS2", "defect": "a vacancy on a site of W", "symbol": "v_W", "series": ["Atoms on a site of W, in monolayer WS₂ under 2% biaxial tension, with what is put in changing", "v_W in monolayer WS₂, with the biaxial strain changing"], "method": "Plane-wave PAW DFT in our DFT code, on a free-standing monolayer that repeats only in its plane, with no symmetry and no vibrations. r²SCAN+rVV10 made 101 rough relaxations in a cell of 48 sites at one k-point, from different sites, remade bonds, random moves and net spins, and from the lowest neutral shapes among 120 relaxations in the learned potential PET-MAD and in another. r²SCAN+rVV10 relaxed the lowest few at each charge in the main cell of 108 sites at Γ, and HSE06, which has no dispersion here, relaxed the lowest few of those, and each charge's shape at the next. r²SCAN+rVV10 also tried HSE06's lowest. rev-vdW-DF2 relaxed only r²SCAN+rVV10's lowest, or failing that HSE06's. Each of these three functionals has its own lattice, which is strained and held. Forces were brought under 0.025 eV/Å. The charges from −2 to +2 were tried. The screened hybrid is a single point on HSE06's structure. It is r²SCAN with a share of exact exchange that follows the sheet's calculated screening, from 6% at short range to 100% at long range. Spin–orbit coupling is only in the values that name it, which are single points with any moment along the normal. Each listed charge's lowest state in the main cell was tested by our DFT code's search for lower electronic states. A charged cell is corrected to a lone defect by our own form of the dielectric-slab correction (after Komsa and others, Phys. Rev. X 4, 031044), with r²SCAN+rVV10's static polarisabilities and the far atoms' potentials.", "lab_check_and_known_error": "This kind missed its lab check for levels, sites and ionisation energies, and passed it for the type of doping. The levels were measured by tunnelling in Mo and W dichalcogenides on substrates, while these sheets are free, and are themselves uncertain by 0.1 to 0.35 eV. With spin–orbit shifts added, HSE06's one-electron levels missed 21 measured depths by 0.30 eV on average (14% of the gap, against a mark of 10%), mostly by being shallower, and ordered 87% of clearly different pairs rightly. Its charge transition levels missed 12 by 0.29 eV (15%), the screened hybrid's by 0.27 (14%), and both ordered only 55% rightly. HSE06 had the measured type of doping in 24 of 26 cases, and the site, shape or spin in 10 of 14, some of them measured on thicker crystals, and two hosts' ionisation energies missed by 3% on average. Before doubtful measurements were set aside those were 25 of 29, 10 of 15 and, for three hosts, 6%. No formation energy was checked against a measurement. In r²SCAN+rVV10, and mostly in Mo and W dichalcogenides, a cell about twice as large moved formation energies and levels by 0.02 eV on average (under 1% of the mean energy or gap), though a shallow carrier's can move by 0.2. In that functional VASP repeated 49 formation energies to 0.02 eV on average (0.7% of their mean size), and 99 levels to under 0.01 eV (0.3% of the gap). In 59 cases from across this kind, a search with three times the starts found an HSE06 state that was over 0.1 eV lower (4% of a typical gap) at 10 of 195 charges, by up to 0.85 eV, though at none in a Mo or W dichalcogenide.", "definitions": "A defect counts as named while its guests stay near their sites and no other atom leaves its own by most of a bond. Other defects of the same atoms, such as swaps, weren't searched in full. Charge transition levels are thermodynamic, between the lowest shapes and spins found at each charge, and include the weakly screened energy of charging a sheet in vacuum. Of the band gaps, only the screened hybrid's and G₀W₀'s have that energy too, so a level just beyond another method's edge (a negative depth) can be inside a free sheet's gap. The screened hybrid's depths can be a few tenths of an eV too large, as its gap is mostly wider than G₀W₀'s and lacks spin–orbit coupling. A substrate or a dielectric would narrow the gap, and make donors and acceptors shallower. A carrier spreads over the cell if its mean weight on the outer half of the atoms is over 60% of that on all. A charge that is only such a carrier isn't counted, and a method that doesn't hold a charge has no value for its levels. A defect that is positive at mid-gap acts as a donor, and one that is negative as an acceptor, while a neutral one may still be a deep trap. There two charges are given where a level lies within 0.1 eV, and a neutral defect's spread carrier counts as given up. The screening length is 2π times the in-plane polarisability. One-electron levels are Kohn–Sham eigenvalues above that method's valence band, aligned by the far atoms with no charge correction. They're among the ten bands on either side of the last filled one, less those that spread over the cell. Without spin or spin–orbit coupling each holds two electrons. HSE06's solid reservoirs have r²SCAN+rVV10's cells, which are scaled to its own minimum unless they hold layers, chains or molecules. In a limit that is rich in one of the host's elements, the monolayer sets the other's, and no further compound is considered. A method in which the monolayer is unstable against its elements has no such limits. Heights count from the bent sheet, and nearest atoms are in Å from the defect's middle, with z along the normal. Moments are Hirshfeld's. A small v is a vacancy.", "notes": ["v_W(-2) has another spin within 0.05 eV in HSE06, so its spin is undecided.", "At the charge +2, HSE06 didn't hold a further hole at the defect.", "In the screened hybrid the charge +1 is stable over less than 0.15 eV, which is within the method's error.", "In the screened hybrid the charge -2 is stable over less than 0.15 eV, which is within the method's error."], "host_values": {"lattice_constants_Å": {"HSE06": [3.222], "r²SCAN+rVV10": [3.233], "rev-vdW-DF2": [3.237]}, "bonds_in_HSE06_Å": {"W–S": [2.41]}, "band_gap_eV": {"HSE06": 1.87, "screened hybrid": 2.42, "r²SCAN+rVV10": 1.47, "rev-vdW-DF2": 1.45, "r²SCAN+rVV10 with spin–orbit coupling": 1.43}, "valence_band_from_the_vacuum_eV": {"HSE06": -6.02, "screened hybrid": -6.32, "r²SCAN+rVV10": -5.82, "rev-vdW-DF2": -5.87, "r²SCAN+rVV10 with spin–orbit coupling": -5.79}, "static_screening_length_in_r²SCAN+rVV10_Å": 39.2, "formation_energy_eV_per_formula_unit": {"HSE06": -2.7, "r²SCAN+rVV10": -2.51, "rev-vdW-DF2": -2.45}}, "formation_energy_when_neutral_eV": {"caution": "Some of these results are doubtful; see the notes after them.", "from bcc W": {"HSE06": 7.04, "r²SCAN+rVV10": 6.44, "rev-vdW-DF2": 6.2}, "W-rich": {"HSE06": 7.04, "r²SCAN+rVV10": 6.44, "rev-vdW-DF2": 6.2}, "S-rich": {"HSE06": 4.34, "r²SCAN+rVV10": 3.93, "rev-vdW-DF2": 3.75}, "notes_on_the_results": {"caution": ["The defect overlaps its images, so this value depends on the cell's size. In r²SCAN+rVV10 it moves by +0.13 eV from Γ to the zone's boundary."]}}, "charge_with_the_Fermi_level_at_mid_gap": {"HSE06": "0", "screened hybrid": "0", "r²SCAN+rVV10": "0", "rev-vdW-DF2": "0"}, "charges_stable_within_the_gap": {"HSE06": [0, -1], "screened hybrid": [1, 0, -1, -2]}, "charge_transition_levels": [{"transition": "(+1/0)", "from_the_vacuum_eV": {"HSE06": -6.27, "screened hybrid": -6.27, "r²SCAN+rVV10": -6.23, "rev-vdW-DF2": -6.23, "r²SCAN+rVV10 with spin–orbit coupling": -6.2}, "above_the_valence_band_eV": {"HSE06": -0.24, "screened hybrid": 0.05, "r²SCAN+rVV10": -0.42, "rev-vdW-DF2": -0.37, "r²SCAN+rVV10 with spin–orbit coupling": -0.41}, "below_the_conduction_band_eV": {"HSE06": 2.12, "screened hybrid": 2.37, "r²SCAN+rVV10": 1.89, "rev-vdW-DF2": 1.82, "r²SCAN+rVV10 with spin–orbit coupling": 1.84}}, {"transition": "(0/-1)", "from_the_vacuum_eV": {"HSE06": -4.97, "screened hybrid": -4.98, "r²SCAN+rVV10": -4.97, "rev-vdW-DF2": -4.98, "r²SCAN+rVV10 with spin–orbit coupling": -4.97}, "above_the_valence_band_eV": {"HSE06": 1.06, "screened hybrid": 1.34, "r²SCAN+rVV10": 0.85, "rev-vdW-DF2": 0.88, "r²SCAN+rVV10 with spin–orbit coupling": 0.82}, "below_the_conduction_band_eV": {"HSE06": 0.82, "screened hybrid": 1.08, "r²SCAN+rVV10": 0.62, "rev-vdW-DF2": 0.57, "r²SCAN+rVV10 with spin–orbit coupling": 0.6}}, {"transition": "(-1/-2)", "from_the_vacuum_eV": {"HSE06": -4.0, "screened hybrid": -4.01, "r²SCAN+rVV10": -4.02, "rev-vdW-DF2": -4.03, "r²SCAN+rVV10 with spin–orbit coupling": -3.98}, "above_the_valence_band_eV": {"HSE06": 2.03, "screened hybrid": 2.31, "r²SCAN+rVV10": 1.8, "rev-vdW-DF2": 1.84, "r²SCAN+rVV10 with spin–orbit coupling": 1.81}, "below_the_conduction_band_eV": {"HSE06": -0.15, "screened hybrid": 0.11, "r²SCAN+rVV10": -0.33, "rev-vdW-DF2": -0.39, "r²SCAN+rVV10 with spin–orbit coupling": -0.38}}], "agreement_of_the_methods": "HSE06, r²SCAN+rVV10 and rev-vdW-DF2 agree on the sign of the formation energy from the elements, and span 0.84 eV, or 12% of the largest. HSE06, screened hybrid, r²SCAN+rVV10 and rev-vdW-DF2 agree on its charge at mid-gap. From the vacuum, the 4 functionals' (+1/0) levels span 0.04 eV, or 2% of HSE06's gap. From the vacuum, the 4 functionals' (0/-1) levels span 0.01 eV, or 1% of HSE06's gap. From the vacuum, the 4 functionals' (-1/-2) levels span 0.03 eV, or 2% of HSE06's gap.", "states": [{"charge": 1, "method": "HSE06", "net_spin_μB": 1, "structure": "A site of W is empty, and around it S–S is 2.84, 3.10 (×2), 3.40 (×4) and 3.54 (×2) Å, against 3.07 and 3.22 Å in the perfect sheet.", "largest_moments_μB": ["S 0.45", "S 0.44"], "one_electron_levels_in_the_gap_eV": {"HSE06": ["0.70: up, empty, 62% on W, 38% on S", "0.73: up, empty, 65% on W, 35% on S", "1.37: up, empty, 60% on W, 40% on S", "0.61 (×2): down, empty, 66% on S, 34% on W", "0.83: down, empty, 63% on W, 37% on S", "1.43: down, empty, 58% on W, 42% on S"], "r²SCAN+rVV10 with spin–orbit coupling": ["0.05: empty", "0.27 (×2): empty", "0.45: empty", "0.49: empty", "0.90: empty", "0.95: empty"]}, "charge_correction_eV": 0.7, "nearest_atoms": ["S 1.65 -0.95 1.42", "S 1.65 -0.95 -1.42", "S -1.75 -1.03 -1.54", "S 0.01 2.03 1.55", "S 0.02 2.04 -1.55", "S -1.75 -1.04 1.55", "W -1.55 2.88 0.00", "W -3.27 -0.10 0.00", "W -1.72 -2.81 0.01", "W 1.57 2.90 -0.01", "W 1.71 -2.85 0.00", "W 3.32 -0.05 0.00"], "next_states_found": [{"higher_by_eV": {"HSE06": 0.25}, "net_spin_μB": 3, "structure": "A site of W is empty, and around it S–S is 2.83 (×2), 3.07, 3.29 (×2) and 3.40 (×4) Å, against 3.07 and 3.22 Å in the perfect sheet."}]}, {"charge": 0, "method": "HSE06", "net_spin_μB": 0, "structure": "A site of W is empty, and around it S–S is 3.10 (×3) and 3.52 (×6) Å, against 3.07 and 3.22 Å in the perfect sheet.", "one_electron_levels_in_the_gap_eV": {"HSE06": ["0.93 (×2): empty, 62% on W, 38% on S", "1.65: empty, 62% on W, 38% on S"], "r²SCAN+rVV10 with spin–orbit coupling": ["0.46 (×2): empty", "0.63 (×2): empty", "1.14 (×2): empty"]}, "nearest_atoms": ["S 1.77 -0.99 -1.55", "S -1.75 -1.03 -1.54", "S 0.02 2.03 1.55", "S -0.02 2.03 -1.55", "S 1.75 -1.04 1.56", "S -1.77 -1.00 1.56", "W -1.56 2.89 -0.02", "W 1.72 -2.79 0.02", "W 3.28 -0.09 -0.02", "W 1.56 2.89 0.02", "W -3.28 -0.09 0.02", "W -1.72 -2.79 -0.01"], "next_states_found": [{"higher_by_eV": {"HSE06": 0.33}, "net_spin_μB": 2, "structure": "A site of W is empty, and around it S–S is 2.82, 3.07, 3.11, 3.33 (×2), 3.42 (×2) and 3.54 (×2) Å, against 3.07 and 3.22 Å in the perfect sheet."}]}, {"charge": -1, "method": "HSE06", "net_spin_μB": 1, "structure": "A site of W is empty, and around it S–S is 3.07 (×2), 3.12, 3.47 (×2) and 3.53 (×4) Å, against 3.07 and 3.22 Å in the perfect sheet.", "largest_moments_μB": ["W 0.28", "W 0.28", "W 0.15", "W 0.15"], "one_electron_levels_in_the_gap_eV": {"HSE06": ["0.10: up, filled, 94% on S, 6% on W", "0.48: up, filled, 62% on W, 38% on S", "1.12: up, empty, 60% on W, 40% on S", "1.66: up, empty, 61% on W, 39% on S", "0.00: down, filled, 94% on S, 6% on W", "0.06: down, filled, 94% on S, 6% on W", "1.19: down, empty, 62% on W, 38% on S", "1.28: down, empty, 64% on W, 36% on S", "1.84: down, empty, 70% on W, 30% on S"], "r²SCAN+rVV10 with spin–orbit coupling": ["0.06: filled", "0.10: filled", "0.14 (×2): filled", "0.43: filled", "0.74 (×2): empty", "0.89: empty", "1.21: empty", "1.36: empty"]}, "charge_correction_eV": 0.8, "nearest_atoms": ["S 1.73 -1.00 -1.53", "S 0.00 2.00 1.54", "S 0.00 2.00 -1.54", "S 1.74 -1.00 1.54", "S -1.79 -1.04 -1.55", "S -1.80 -1.04 1.56", "W -1.53 2.88 0.00", "W 1.73 -2.76 0.00", "W 3.27 -0.04 0.00", "W 1.60 2.85 0.00", "W -3.29 -0.10 0.00", "W -1.74 -2.80 0.01"], "next_states_found": [{"higher_by_eV": {"HSE06": 0.3}, "net_spin_μB": 3, "structure": "A site of W is empty, and around it S–S is 2.79, 3.07 (×2), 3.34 (×4) and 3.53 (×2) Å, against 3.07 and 3.22 Å in the perfect sheet."}]}, {"charge": -2, "method": "HSE06", "net_spin_μB": 2, "structure": "A site of W is empty, and around it S–S is 3.08 (×3) and 3.51 (×6) Å, against 3.07 and 3.22 Å in the perfect sheet.", "largest_moments_μB": ["W 0.27", "W 0.27", "W 0.27", "W 0.27", "W 0.26", "W 0.26"], "one_electron_levels_in_the_gap_eV": {"HSE06": ["0.20 (×2): up, filled, 94% on S, 6% on W", "0.73 (×2): up, filled, 60% on W, 40% on S", "1.67: up, empty, 59% on W, 40% on S", "0.24 (×2): down, filled, 94% on S, 6% on W", "1.56 (×2): down, empty, 63% on W, 37% on S"], "r²SCAN+rVV10 with spin–orbit coupling": ["0.26 (×2): filled", "0.31 (×2): filled", "0.57: filled", "0.75: filled", "1.02: empty", "1.16: empty", "1.28: empty"]}, "charge_correction_eV": 3.12, "nearest_atoms": ["S 0.00 2.03 -1.54", "S 1.76 -1.01 1.54", "S 1.76 -1.01 -1.54", "S -1.76 -1.01 -1.54", "S -1.76 -1.01 1.54", "S 0.00 2.03 1.54", "W -3.28 -0.09 0.00", "W -1.56 2.88 0.00", "W 1.71 -2.79 0.00", "W -1.71 -2.80 0.00", "W 3.28 -0.09 0.00", "W 1.56 2.88 0.00"], "next_states_found": [{"higher_by_eV": {"HSE06": 0.04}, "net_spin_μB": 0, "structure": "A site of W is empty, and around it S–S is 3.07 (×3), 3.49 (×4) and 3.52 (×2) Å, against 3.07 and 3.22 Å in the perfect sheet. Its moments are opposed (a broken-symmetry state), so this isn't a true gap between multiplets."}]}], "lowest_neutral_shapes_of_the_search": [{"method": "r²SCAN+rVV10, roughly, in the small cell", "above_the_lowest_eV": 0.0, "net_spin_μB": 0, "structure": "A site of W is empty, and around it S–S is 3.10 (×3), 3.42 (×2) and 3.45 (×4) Å, against 3.08 and 3.23 Å in the perfect sheet."}, {"method": "r²SCAN+rVV10, roughly, in the small cell", "above_the_lowest_eV": 0.31, "net_spin_μB": 0, "structure": "One S lies 0.16 Å along the normal and 1.09 Å sideways from a site of W, with 1 S at 2.05 Å and 2 W at 2.43 and 2.45 Å. From it, that site's other neighbours are 4 S at 3.09 (×2), 3.14 and 3.17 Å. A site of S is empty, and around it W–W is 3.24 Å, against 3.23 Å in the perfect sheet. Those two sites are 2.42 Å apart."}, {"method": "r²SCAN+rVV10, roughly, in the small cell", "above_the_lowest_eV": 0.4, "net_spin_μB": 0, "structure": "A site of W is empty, and around it S–S is 2.05, 3.06 (×2), 3.08 (×2), 3.10 (×2), 3.49 and 3.51 Å, against 3.08 and 3.23 Å in the perfect sheet. Of the host's atoms, these have drawn together: S–S from 3.08 to 2.05 Å."}, {"method": "r²SCAN+rVV10, roughly, in the small cell", "above_the_lowest_eV": 1.04, "net_spin_μB": 0, "structure": "A site of W is empty, and around it S–S is 2.07 (×2), 2.90 (×2), 3.03 and 3.21 (×4) Å, against 3.08 and 3.23 Å in the perfect sheet. Of the host's atoms, these have drawn together: S–S from 3.08 to 2.07 Å (×2)."}], "run_times": ["r²SCAN+rVV10 single point in our DFT code (48 atoms): 14 s on 4 vCPUs (AMD EPYC).", "r²SCAN+rVV10 rough relaxations of the search, up to eight in turn, in our DFT code, 22 runs (47 atoms): 18 to 2,513 s each on 4 vCPUs (AMD EPYC, Intel Xeon).", "relaxations with a learned potential, and not DFT (47 atoms): 12 s on one shared H100.", "relaxations with the learned potential PET-MAD, and not DFT (47 atoms): 64 s on 16 vCPUs (Intel Xeon).", "r²SCAN+rVV10 single point in our DFT code, 6 runs (107 to 108 atoms): 24 to 153 s each on 16 vCPUs (AMD EPYC, Intel Xeon, Intel Xeon 6975P-C).", "r²SCAN+rVV10 relaxation in our DFT code, 16 runs (107 atoms): 64 to 460 s each on 16 vCPUs (AMD EPYC, AMD EPYC 9755, Intel Xeon).", "HSE06 single point in our DFT code (108 atoms): 12 s on one H200.", "HSE06 relaxation in our DFT code, 14 runs (107 atoms): 10 to 40 s each on one H100.", "HSE06 search for a lower electronic state in our DFT code, 4 runs (107 atoms): 27 to 45 s each on one H100.", "r²SCAN+rVV10 search for a lower electronic state in our DFT code, 5 runs (107 atoms): 131 to 2,368 s each on 16 vCPUs (AMD EPYC, Intel Xeon).", "screened hybrid single point in our DFT code (108 atoms): 218 s on 32 vCPUs (AMD EPYC).", "screened hybrid single point with a search for a lower electronic state in our DFT code, 4 runs (107 atoms): 33 to 75 s each on one H100.", "rev-vdW-DF2 single point in our DFT code (108 atoms): 20 s on 16 vCPUs (AMD EPYC).", "rev-vdW-DF2 relaxation with a search for a lower electronic state in our DFT code, 4 runs (107 atoms): 66 to 212 s each on 16 vCPUs (AMD EPYC, Intel Xeon).", "r²SCAN+rVV10 spin–orbit single point in our DFT code (108 atoms): 127 s on 32 vCPUs (Intel Xeon).", "r²SCAN+rVV10 spin–orbit single point with a search for a lower electronic state in our DFT code, 4 runs (107 atoms): 15 to 115 s each on one H100."]}